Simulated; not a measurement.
{"formula": "CaAgSeF", "space_group": "P4/nmm", "property": "effective masses", "method": {"name": "r²SCAN without spin–orbit coupling or phonons, as the bare bands' conductivity masses, averaged over each edge's carriers at 300 K", "program": "The DFT code and BoltzTraP2 26.3.1", "known_error": "In our tests against HSE06 with spin–orbit coupling, r²SCAN's mean masses were 8% off for the electrons of 12 semiconductors and 13% off for the holes of nine, which were mostly too light."}, "notes": ["A carrier's mass is the harmonic mean over directions.", "The distance to the next band is the least at one k-point, among the states within 0.1 eV of the edge.", "Spin–orbit coupling splits a degenerate valence top, and can make the holes' density-of-states mass lighter.", "Values are capped at 50 mₑ. A heavier mass is only rough, and the interpolation's noise can make it far too light.", "The remaining notes are on the crystal's structure and ground state.", "r²SCAN puts Cu's and Ag's filled d levels too high, so such a compound's gap is typically 0.6 to 1.1 eV too narrow, and can close."], "structure": {"origin_choice": 2, "cell": {"a": 3.991, "c": 9.229}, "sites": [["Ag", "2a", 0.75, 0.25, 0], ["Ca", "2c", 0.25, 0.25, 0.3624], ["Se", "2c", 0.25, 0.25, 0.7899], ["F", "2b", 0.75, 0.25, 0.5]], "relaxed_in": "r²SCAN", "starting_structure": "a calculated one, made by putting other elements into a structure from the Materials Project or the Crystallography Open Database and relaxing it with the learned potential PET-OMat"}, "values": {"electron_mass_mₑ": 0.32, "electron_masses_by_direction_mₑ": {"in the ab plane": 0.29, "along c": 0.42}, "electron_density_of_states_mass_mₑ": 0.31, "effective_density_of_conduction_states_at_300_K_per_cm3": 4.4e+18, "conduction_bottom_at": "Γ", "distance_to_the_next_conduction_band_eV": 2.06, "hole_mass_mₑ": 0.94, "hole_masses_by_direction_mₑ": {"in the ab plane": 0.63, "along c": "over 50"}, "hole_density_of_states_mass_mₑ": 5.0, "effective_density_of_valence_states_at_300_K_per_cm3": 2.8e+20, "valence_top_at": "Γ", "distance_to_the_next_valence_band_eV": 0.0}, "ground_state": {"method": "r²SCAN", "program": "dft", "energy_above_hull_meV_per_atom": 21, "magnetic_order": "none"}, "notes_on_the_results": {"notes": ["Holes, whose edge lies at Γ: 0.63 mₑ in the ab plane and 120 along c, with a harmonic mean of 0.94. Their density-of-states mass, with all bands and valleys, is 4.96 mₑ. Two bands meet at the edge."]}, "run_times": {"this_property": ["r²SCAN single point with band energies, 3 runs (8 atoms, 64 k-points): from 8 s (bands at 1 k-point) to 19 s (bands at 132 k-points) on 4 vCPUs (AMD EPYC), summing to 37 s.", "r²SCAN single point with band energies, 4 runs (8 atoms, 64 k-points): from 5 s (bands at 245 k-points) to 14 s (bands at 251 k-points) on 16 vCPUs (AMD EPYC), summing to 38 s.", "BoltzTraP2, band interpolation and Boltzmann transport (8 atoms, 3 bands, 654 irreducible k-points): 19 s on 4 vCPUs (AMD EPYC).", "Together these used 14 vCPU-minutes."]}}